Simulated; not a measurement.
{"formula": "AuNb2Se4", "space_group": "P3m1", "property": "electric field gradients and quadrupole couplings", "method": {"name": "r²SCAN+rVV10", "program": "dft", "known_error": "These runs use's own PAW data, which differ from the ground state's."}, "notes": ["The gradients are for atoms at rest. Vzz is the tensor's principal value of largest size. A coupling is the size of eQVzz/h, for the isotope's tabulated quadrupole moment Q (Stone, IAEA, INDC(NDS)-0833, 2021). A site's number counts its element's sites in the structure's order.", "Spin–orbit coupling is left out, which can move the gradients at and beside Au. In our tests it moved some heavy elements' by next to nothing, and Bi's in Bi₂Se₃ by over half."], "caution": "The crystal's structure or ground state is in some doubt; see the notes after the results.", "values": {"sites": {"Au": {"Vzz_1e21_V_per_m2": -17.8, "asymmetry": 0.0, "Vzz_axis": "along c (towards a neighbouring Se)", "isotope": "197Au", "quadrupole_coupling_size_MHz": 235, "highest_NQR_line_MHz": 118}, "Nb1": {"Vzz_1e21_V_per_m2": -1.52, "asymmetry": 0.0, "isotope": "93Nb", "quadrupole_coupling_size_MHz": 11.8, "highest_NQR_line_MHz": 1.96}, "Nb2": {"Vzz_1e21_V_per_m2": -5.53, "asymmetry": 0.0, "isotope": "93Nb", "quadrupole_coupling_size_MHz": 42.8, "highest_NQR_line_MHz": 7.13}, "Se1": {"Vzz_1e21_V_per_m2": -3.08, "asymmetry": 0.0}, "Se2": {"Vzz_1e21_V_per_m2": 13.6, "asymmetry": 0.0}, "Se3": {"Vzz_1e21_V_per_m2": 3.77, "asymmetry": 0.0}, "Se4": {"Vzz_1e21_V_per_m2": -5.33, "asymmetry": 0.0}}}, "structure": {"cell": {"a": 3.502, "c": 13.983}, "sites": [["Au", "1a", 0, 0, 0], ["Nb", "1a", 0, 0, 0.2546], ["Nb", "1b", "1/3", "2/3", 0.71], ["Se", "1a", 0, 0, 0.5939], ["Se", "1a", 0, 0, 0.8263], ["Se", "1b", "1/3", "2/3", 0.1363], ["Se", "1b", "1/3", "2/3", 0.3709]], "relaxed_in": "r²SCAN+rVV10", "starting_structure": "a guess, made by putting other elements into a structure that a learned potential had relaxed, and scaling its cell"}, "ground_state": {"method": "r²SCAN+rVV10", "program": "dft", "energy_above_hull_meV_per_atom": 116, "magnetic_order": "none", "kind_of_order_is_decided_in_this_method": false}, "notes_on_the_results": {"notes": ["By Löwdin's projections in the DFT code, Au's d orbitals hold 9.77 electrons, and dxy + dx²−y² − (dxz + dyz)/2 − dz² is +0.10, with z along the axis of Vzz. These counts move charge from anions to cations, so they compare only between sites with like neighbours, and to about 0.03 electron. A positive imbalance makes Vzz more positive, but uneven p orbitals, which aren't counted, often outweigh it.", "The gradient at Au is less sure than the known error says. Those of linear gold(I) were 11 to 38% too small, and those of square-planar gold(III) up to 1.9 mm/s off, most of all where the measured one is near zero.", "At Nb1, Nb2, Se1, Se2, Se3 and Se4, a coarser mesh of k-points may change the gradient by up to a quarter, or by 0.04 × 10²¹ V/m² where it is small.", "The remaining notes are on the crystal's structure and ground state.", "The magnetic order is undecided, since the lowest states are too close to rank with confidence."]}, "run_times": {"this_property": ["r²SCAN+rVV10 single point with electric field gradients (7 atoms, 3,174 k-points): 53 s on 4 vCPUs (Intel Xeon).", "r²SCAN+rVV10 single point with electric field gradients on a coarser k-mesh as a check (7 atoms, 1,620 k-points): 82 s on 4 vCPUs (Intel Xeon).", "r²SCAN+rVV10 single point (7 atoms, 784 k-points): 31 s on 4 vCPUs (AMD EPYC).", "Together these used 11 vCPU-minutes."]}}